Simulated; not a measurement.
{"formula": "Tl3LaEr2Te6", "space_group": "C2/m", "property": "refractive index and optical absorption", "method": {"name": "r²SCAN+rVV10 by independent particles, moved to HSE06's gap, without excitons, local fields, phonons or spin–orbit coupling", "program": "our DFT code", "known_error": "We have no test with 4f electrons held in the core, and in our tests on 54 other crystals with direct gaps over 1.2 eV, it missed the refractive index measured below the gap by 3% on average."}, "notes": ["The onsets share the error of HSE06's gap. In our tests on six semiconductors with 4f electrons in the core, HSE06's gap was narrower than the measured one, mostly an edge of absorption, by 0.35 eV on average and by up to 0.6.", "Coordinates of k are in the reciprocal axes of the conventional cell.", "The remaining notes are on the crystal's structure and ground state.", "Er is calculated as trivalent, with its 4f electrons held in the core, so their moment and levels are left out. Its PAW file is pslibrary's, regenerated with an added f projector that was set by agreement with VASP.", "Without spin–orbit coupling, a narrow gap in r²SCAN+rVV10 of a compound of Sb, Te, Hg or Tl can be too wide as well as too narrow.", "With spin–orbit coupling a gap in r²SCAN+rVV10 is usually too narrow, so it needn't be nearer the real one than the gap without.", "The ground state's values with spin–orbit coupling are our DFT code's without it, plus the changes that VASP finds in r²SCAN, since our DFT code can't add it with our PAW files that hold 4f electrons in the core."], "caution": "Some of these results are doubtful; see the notes after them.", "values": {"refractive_index_at_long_wavelengths": 2.97, "electronic_permittivity": 8.82, "refractive_index_at_589_nm": 3.44, "refractive_index_at_589_nm_by_polarisation": {"along b": 3.42, "at 5° from a": 3.42, "nearly perpendicular to the ab plane": 3.47}, "birefringence_at_long_wavelengths": 0.056, "birefringence_at_589_nm": 0.054, "abbe_number": null, "onset_of_direct_absorption_at_1_per_μm_eV": 2.35, "onset_above_band_gap_eV": 1.26, "onset_of_direct_absorption_at_10_per_μm_eV": 2.87, "direct_absorption_at_589_nm_per_μm": 0.05, "efficiency_of_an_ideal_solar_cell_0.5_μm_thick_by_direct_absorption_percent": 6.2}, "structure": {"cell": {"a": 7.726, "b": 13.371, "c": 8.47, "beta": 107.69}, "sites": [["Tl", "2a", 0, 0, 0], ["Tl", "4g", 0, 0.3382, 0], ["La", "2d", 0, 0.5, 0.5], ["Er", "4h", 0, 0.1674, 0.5], ["Te", "4i", 0.2235, 0, 0.714], ["Te", "8j", 0.2468, 0.3262, 0.7185]], "relaxed_in": "r²SCAN+rVV10", "starting_structure": "a calculated one from the Alexandria database"}, "ground_state": {"method": "r²SCAN+rVV10", "program": "our DFT code", "energy_above_hull_meV_per_atom": 5, "magnetic_order_without_4f_moments": "none"}, "notes_on_the_results": {"notes": ["Every transition is moved up by 0.25 eV, which makes the least direct gap 1.68 eV, as in HSE06. The band gap in HSE06 is 1.09 eV, and without phonons nothing is absorbed between the two.", "The transition across r²SCAN+rVV10's least direct gap, at the zone-boundary point k = (0, 0, 0.5), is forbidden or nearly so: its Kane energy 2|p|²/m is under 0.01 eV. The first transition at that point whose mean Kane energy is 1 eV or more lies 1.07 eV higher.", "Direct absorption that is under 1 per μm, but can still matter in a thick piece, begins at the least direct gap of 1.68 eV.", "The polarisations' onsets lie close together: their spread, from where one reaches 1 per μm to where all do, is 0.06 eV.", "Up to 9 eV, the mean ε₂, smoothed by 0.1 eV, has peaks of 13 at 3.2 eV, 18 at 4.4 eV and 3.0 at 7.8 eV.", "Light of 589 nm lies above the direct gap, so the index there is the real part of a complex one, which we haven't tested and which can change fast with the wavelength. The mean index rises by 0.5379 from 656 to 486 nm, for an Abbe number of 4.5, which doesn't count, since the crystal absorbs at or near those wavelengths.", "Sunlight (AM1.5G) offers 44.4 mA/cm² above the band gap of 1.09 eV, of which a film 500 nm thick on a mirror, with no reflection at its front, absorbs 8.9 by direct transitions. With only the radiative loss of a perfect absorber with that gap, a film's efficiency would be 6.2%. With so indirect a gap a real film also absorbs with a phonon's help, as silicon does, and could be far more efficient.", "If p, d or f levels of Tl and Te form a band edge, spin–orbit coupling mixes them, which can brighten a weak or forbidden transition, though not one that parity forbids. The 4f electrons of Er are held in the core, so every transition from or to them is missing, and the real crystal can absorb light below these onsets. r²SCAN+rVV10 misplaces the f levels of La, so the transitions from or to them are unreliable.", "Spin–orbit coupling, which is left out, narrows the least direct gap by an estimated 0.20 eV, and may move the onsets by as much. The absorption at 589 nm could then be much stronger.", "The remaining notes are on the crystal's structure and ground state.", "The ground state's band edges weren't searched for again with spin–orbit coupling, so its gap with that may be too wide."]}, "run_times": {"this_property": ["Our DFT code, HSE06 single point with band energies (12 atoms, 36 k-points, bands at 6 k-points): 4.2 min on 32 vCPUs (Intel Xeon).", "Our DFT code, r²SCAN+rVV10 single point with independent-particle optics (12 atoms, 100 k-points, 178 bands, k·p interpolation between the k-points): 1.7 min on 16 vCPUs (Intel Xeon).", "Our DFT code, r²SCAN+rVV10 single point with independent-particle optics (12 atoms, 100 k-points, 1 k-point for the optics, 43 empty bands): 36 s on 16 vCPUs (Intel Xeon).", "Together these used 2.9 vCPU-hours."]}}